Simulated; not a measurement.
{"film": "amorphous InGaZnO₄ (cooled at 270 K/ps)", "defect": "one added H", "series": "Added H atoms in amorphous InGaZnO₄ (cooled at 270 K/ps), from site to site", "method": "Plane-wave PAW DFT in our DFT code, at the one k-point (¼, ¼, ¼) and at the film's own fixed lattice. r²SCAN found the structures, with the middle of a smooth cutoff at 330 eV in the searches and then at 540 eV. HSE06, DD-PBE0 and HISS are single points at those structures, at 510 eV. DD-PBE0 has 1/ε∞ = 0.279 of exact exchange, by the film's calculated ε∞, and HISS is a double range-separated hybrid. An even number of electrons was relaxed without spin, and then tested for a lower magnetic state in r²SCAN, but in the hybrids only at saddles with a narrow gap. \"HSE06, relaxed\" is no single point, but has each structure converged again in HSE06. At each charge DFT relaxed starting structures about the site, and for a full shell that stayed there a learned potential proposed more. The lowest form at the site was taken, which needn't be the lowest in the cell. Where hops were searched, it then settled, step by step, into any lower minimum that it reaches with its electrons kept, either over less than 0.2 eV or, if that minimum is no hop away, by a way no higher than its lowest hop. Values are for the settled form unless they say otherwise. H was searched throughout one sphere, of radius 3.5 Å about an O, so its forms lie at different places. At +1 it's a hydroxyl. At −1 it was searched as H⁻ on metal, and separately as a hydroxyl beside two electrons that metals trap within 4.2 Å of the H, and a level takes the lower of those in each method unless it says otherwise. That second search mostly began by drawing two metals together as the O between them made way. It had no learned potential, hops or settling, so how fast its form arises is unknown, and charge 0 wasn't started from it. A hop moves an O or H by over 1.5 Å to another site, or changes what an H is bonded to. It keeps any trapped electrons at every minimum and saddle on its way, and in r²SCAN has a barrier back of at least 0.15 eV. Its barrier is r²SCAN's highest saddle over the start, with no zero-point energy or correction for images. Where it has several, those within 0.1 eV of that one were tested too, and some lower ones, as where its prefactor is large. Its rate adds the waiting time over any of them that lengthens the wait by a quarter or more in some method. An untested one may still be the slowest. A rate is along that one way, and counts no time in any minimum but the start. A hop's end may fall further. A single hop may be undone, so these aren't the activation energies of diffusion. Climbing-image nudged elastic bands (NEBs) ran towards the likeliest neighbouring minima. A saddle was sought at each hump, and any that converged was relaxed down both sides, until saddles, or NEBs with no hump, joined the two ends, or a few rounds had run. The lowest hops found are given, with each sort of end in turn. Rates are from harmonic transition-state theory with quantum modes and no thermal expansion, times Skodje and Truhlar's tunnelling factor for a parabolic barrier. A prefactor is one saddle's rate divided by exp(−barrier/kT), so it includes the zero-point energy, which the barrier leaves out. Every method's rate has r²SCAN's prefactor, in which any other mode within 15 cm⁻¹ of zero counts as 15. The modes are the whole cell's, at the lower cutoff. Structures and charges are r²SCAN's. In, Ga and Zn count as bonded to O within 2.65, 2.35 and 2.5 Å, and to H within 2.45, 2.2 and 2.25. A bond to O is broken or made if it passes that by 0.15 Å on both sides. Coordinates are in Å from the O, the vacant site, the H or the middle of two H.", "film's_making": "The film is modelled by 8 cubic, periodic and stoichiometric cells of 168 atoms, with no surface and no hydrogen of their own. A learned potential cooled each from a melt, at 270 K/ps from 1,900 to 700 K, at no pressure. r²SCAN relaxed the cells to zero pressure, though a cube keeps a shear stress of about 1 GPa, and aged them: it put a vacancy (neutral, and +2) or a proton at each O, or a hydride beside each metal atom, relaxed, undid that and relaxed again, and kept any form that was over 0.04 eV lower with no O–O or metal–metal bond. A wider search can still find lower ones. A sputtered or ALD film isn't made so, and its structure may differ.", "known_errors": "At 34 sites r²SCAN's search was repeated with twice the effort and another seed. Of their 50 lowest barriers, 37 stayed within 0.05 eV. The rest moved by a median of 24%, and three several-fold, mostly as the defect began in another form. At the full cutoff and with opposite finite differences, 12 hops' r²SCAN prefactors moved by 0.08 of a decade (root mean square; 20%), but the harmonic approximation itself wasn't tested. Converged again in cells eight times as large, in r²SCAN at the lower cutoff, 61 barriers moved by 0.10 eV (root mean square; 12% of their mean), and most where the defect rearranges the film widely. Nine more had saddles whose filled level lay over r²SCAN's conduction edge or within 0.3 eV of it, and at least four of those ionised. Even with their electrons kept at the defect, the nine fell by 25% on average (17% in HSE06 at those structures), and two by over 75%. At the same structures, 31 r²SCAN barriers differed in VASP by 0.05 eV (root mean square; 6%). Against the RPA at the same structures, 36 barriers of defects with H were on average 12% lower in r²SCAN, and 7 to 8% in HSE06 and DD-PBE0, while HISS's scattered by 12%. For 24 of bare vacancies, the root mean square difference was 5% in HSE06 and DD-PBE0, 10% in r²SCAN and 14% in HISS. ", "lab_check": "We found no measurement of single hops in a film, or of H⁻'s, so only H⁺'s long-range diffusion was tested. For H⁺ in crystalline In₂O₃, HSE06's diffusivity at 450 °C was 6 times the measured one, within our bar of 30 times, but its activation energy was 44% (0.21 eV) too high, which misses our bar of 25%. In amorphous InGaZnO₄, HSE06's diffusivity (a geometric mean of eight cells) was off from four measured ones by a factor of 12 (from the logarithms' root mean square), within the bar of 30, being about 12 times too low at 100 °C and 19 times too high at 400. Its activation energy was 54% (0.44 eV) over the slope through those four, which misses the bar of 25%, and the other methods' were 46 to 68% over. The search was widened after the first comparison, in which HSE06 had a factor of 14 and 61%. The four are from one study, by way of a later paper's figure, of films rich in H whose ratio we took to be 1:1:1, and don't lie on one line: deuterium's slope up to 200 °C is 0.89 eV, and H's from 300 °C is 1.29. In crystalline ZnO, where we set no bar as measured slopes disagree, HSE06's diffusivity at 300 °C was about 85 times two measured ones, which traps may lower. Models of films' anneals and transistors' drift that were built on like calculations have missed their tests against measurements.", "cell": {"atoms": "In24 Ga24 Zn24 O96", "side_Å": 13.01, "film's_density_g/cm³": 5.75}, "site": "cell 3, site 121, an O that was chosen at random, apart from its cell's others", "charges": [{"charge": "+1", "start": {"hydrogen_is": "a hydroxyl", "hydrogen": [{"nearest_O_Å": 0.982, "next_O_Å": 1.96, "between_those_O_Å": 2.91, "nearest_O's_metals": "Ga at 1.91 Å (4 O), In at 2.11 Å (6 O)", "Bader_charge_e": 0.64}]}, "search": "35 relaxations at neighbouring places, 40 NEBs and 45 saddles", "hops": [{"hop": "the proton moves to another O", "saddles_on_the_way": 3, "at_the_highest": "a rearrangement on the way", "H_moves_Å": [1.41], "film's_change": {"furthest_move": "Zn by 4.06 Å", "move_over_0.5_Å": "1 Zn and 1 O", "bonds_broken": "3 Zn–O", "bonds_made": "3 Zn–O"}, "saddle": {"its_unstable_mode_moves_most": "Zn", "hydrogen": [{"nearest_O_Å": 0.977, "next_O_Å": 2.39, "between_those_O_Å": 2.75, "nearest_O's_metals": "Ga at 2.05 Å (4 O), Zn at 2.11 Å (4 O), In at 2.23 Å (6 O)", "Bader_charge_e": 0.59}], "moving_O's_metals": "Ga at 1.85 Å (4 O), In at 2.16 Å (5 O), In at 2.45 Å (5 O)", "atoms_within_3.5_Å_of_the_moving_O_xyz": "O 0.00 0.00 0.00; Ga -0.56 1.12 -1.36; In 0.68 0.93 1.83; In -1.67 -1.32 1.21; Zn 0.57 -2.46 -0.56; O -0.70 -0.41 2.77; O -1.82 0.16 -2.30; O -2.97 -0.05 0.43; O -0.61 -2.98 0.75; O -1.02 2.84 -0.85; O 0.80 1.76 -2.64; O 2.15 -0.31 2.48; H -0.63 -2.10 -2.65", "imaginary_wavenumber_cm⁻¹": 91}, "end": {"hydrogen_is": "a hydroxyl", "hydrogen": [{"nearest_O_Å": 0.975, "next_O_Å": 2.29, "between_those_O_Å": 2.54, "nearest_O's_metals": "Zn at 2.11 Å (4 O), In at 2.12 Å (5 O), Ga at 2.19 Å (5 O)", "Bader_charge_e": 0.6}]}, "end_over_the_start_eV": {"r²SCAN": 1.0, "HSE06": 1.05, "DD-PBE0": 1.05, "HISS": 1.1}, "barrier_eV": {"r²SCAN": 1.49, "HSE06": 1.57, "DD-PBE0": 1.59, "HISS": 1.69, "HSE06, relaxed": 1.56}, "barrier's_range_across_methods": {"eV": 0.2, "percent_of_their_mean": 13}, "zero-point_change_eV": -0.02, "other_saddles_that_slow_it": [{"over_r²SCAN's_highest_eV": {"r²SCAN": -0.1, "HSE06": -0.19, "DD-PBE0": -0.22, "HISS": -0.34}, "imaginary_wavenumber_cm⁻¹": 45, "zero-point_change_eV": 0.02, "prefactor_THz": {"100 °C": 1.7, "250 °C": 2.1, "400 °C": 2.3}}], "rates": {"100 °C": {"prefactor_THz": 19.0, "log10_of_the_rate_per_second": {"r²SCAN": -7.0, "HSE06": -7.9, "DD-PBE0": -8.3, "HISS": -9.5, "HSE06, relaxed": -7.9}, "range_in_decades": 2.5, "H's_rate_over_D's": 0.9}, "250 °C": {"prefactor_THz": 19.0, "log10_of_the_rate_per_second": {"r²SCAN": -1.4, "HSE06": -1.9, "DD-PBE0": -2.1, "HISS": -3.0, "HSE06, relaxed": -1.8}, "range_in_decades": 1.6, "H's_rate_over_D's": 0.9}, "400 °C": {"prefactor_THz": 20.0, "log10_of_the_rate_per_second": {"r²SCAN": 1.7, "HSE06": 1.4, "DD-PBE0": 1.3, "HISS": 0.6, "HSE06, relaxed": 1.5}, "range_in_decades": 1.1, "H's_rate_over_D's": 1.0}}, "notes": ["At the end, relaxing in HSE06 led to another structure, with a move of 0.7 Å, so that has no value.", "Its rates, and H's over D's (in r²SCAN), count the other saddle given too, while the barrier and the prefactor beside them are those of r²SCAN's highest alone. A height over it is from single points at both saddles, as the search left them, with spin tested only at a narrow gap. Relaxed HSE06 takes HSE06's."]}, {"hop": "the proton moves to another O", "saddles_on_the_way": 1, "H_moves_Å": [2.75], "film's_change": {"furthest_move": "Zn by 2.59 Å", "move_over_0.5_Å": "1 Zn and 2 O", "bonds_broken": "3 Zn–O", "bonds_made": "1 In–O and 2 Zn–O"}, "saddle": {"its_unstable_mode_moves_most": "H", "hydrogen": [{"nearest_O_Å": 1.218, "next_O_Å": 1.32, "between_those_O_Å": 2.54, "nearest_O's_metals": "Ga at 1.93 Å (4 O), Zn at 1.97 Å (4 O), In at 2.34 Å (6 O)", "Bader_charge_e": 0.6}], "atoms_within_3.5_Å_of_the_moving_H_xyz": "H 0.00 0.00 0.00; O 0.34 1.03 -0.56; O -0.35 -1.13 0.59; Ga -1.16 0.92 -1.77; Zn 1.15 1.93 0.98; In 1.66 -1.58 0.99; O -0.55 -0.68 -2.52; O 2.02 0.31 1.82; O -2.64 0.69 -0.82; Zn -1.04 -1.07 2.52; O 2.79 -0.44 -0.94; In 1.47 -1.30 -2.47; In 2.36 1.75 -1.50; O 0.14 2.14 2.51; In -0.80 -3.17 -0.50; O 1.32 -2.92 -0.86; Zn -3.20 -0.85 0.23", "imaginary_wavenumber_cm⁻¹": 1180}, "end": {"hydrogen_is": "a hydroxyl", "hydrogen": [{"nearest_O_Å": 0.974, "next_O_Å": 2.34, "between_those_O_Å": 3.27, "nearest_O's_metals": "Zn at 2.10 Å (4 O), In at 2.18 Å (6 O), In at 2.31 Å (5 O)", "Bader_charge_e": 0.58}]}, "end_over_the_start_eV": {"r²SCAN": 0.86, "HSE06": 0.84, "DD-PBE0": 0.83, "HISS": 0.76, "HSE06, relaxed": 0.84}, "barrier_eV": {"r²SCAN": 1.97, "HSE06": 2.06, "DD-PBE0": 2.09, "HISS": 2.16, "HSE06, relaxed": 2.05}, "barrier's_range_across_methods": {"eV": 0.19, "percent_of_their_mean": 9}, "zero-point_change_eV": -0.14, "rates": {"100 °C": {"prefactor_THz": 3300.0, "log10_of_the_rate_per_second": {"r²SCAN": -11.1, "HSE06": -12.3, "DD-PBE0": -12.6, "HISS": -13.6, "HSE06, relaxed": -12.2}, "range_in_decades": 2.5, "H's_rate_over_D's": 6.3}, "250 °C": {"prefactor_THz": 670.0, "log10_of_the_rate_per_second": {"r²SCAN": -4.2, "HSE06": -5.0, "DD-PBE0": -5.3, "HISS": -6.0, "HSE06, relaxed": -5.0}, "range_in_decades": 1.8, "H's_rate_over_D's": 3.3}, "400 °C": {"prefactor_THz": 320.0, "log10_of_the_rate_per_second": {"r²SCAN": -0.2, "HSE06": -0.9, "DD-PBE0": -1.1, "HISS": -1.7, "HSE06, relaxed": -0.9}, "range_in_decades": 1.4, "H's_rate_over_D's": 2.5}}}, {"hop": "the proton moves to another O", "saddles_on_the_way": 3, "H_moves_Å": [3.2], "film's_change": {"furthest_move": "Zn by 3.56 Å", "move_over_0.5_Å": "1 Zn and 3 O", "bonds_broken": "3 Zn–O", "bonds_made": "3 Zn–O"}, "saddle": {"its_unstable_mode_moves_most": "H", "hydrogen": [{"nearest_O_Å": 1.251, "next_O_Å": 1.27, "between_those_O_Å": 2.43, "nearest_O's_metals": "Ga at 1.94 Å (4 O), Zn at 2.01 Å (4 O), In at 2.17 Å (6 O)", "Bader_charge_e": 0.61}], "atoms_within_3.5_Å_of_the_moving_H_xyz": "H 0.00 0.00 0.00; O -0.35 -1.15 0.36; O 0.74 0.73 -0.74; In 1.75 -1.31 -0.18; Zn -0.64 0.47 -2.16; Ga -1.83 -1.93 -0.62; O 2.43 -0.28 1.51; O -2.27 -0.54 -1.73; Ga 0.76 2.64 -1.10; Zn -0.73 -2.22 2.01; O -1.92 2.35 0.63; O -0.70 2.44 -2.15; O 1.32 -2.16 -2.18", "imaginary_wavenumber_cm⁻¹": 1342}, "end": {"hydrogen_is": "a hydroxyl", "hydrogen": [{"nearest_O_Å": 0.978, "next_O_Å": 2.17, "between_those_O_Å": 2.92, "nearest_O's_metals": "Ga at 2.02 Å (4 O), Zn at 2.16 Å (4 O), In at 2.36 Å (5 O), In at 2.58 Å (6 O)", "Bader_charge_e": 0.61}]}, "end_over_the_start_eV": {"r²SCAN": 1.27, "HSE06": 1.29, "DD-PBE0": 1.3, "HISS": 1.33}, "barrier_eV": {"r²SCAN": 2.12, "HSE06": 2.18, "DD-PBE0": 2.22, "HISS": 2.36, "HSE06, relaxed": 2.18}, "barrier's_range_across_methods": {"eV": 0.24, "percent_of_their_mean": 11}, "zero-point_change_eV": -0.16, "rates": {"100 °C": {"prefactor_THz": 21000.0, "log10_of_the_rate_per_second": {"r²SCAN": -12.3, "HSE06": -13.1, "DD-PBE0": -13.6, "HISS": -15.5, "HSE06, relaxed": -13.1}, "range_in_decades": 3.2, "H's_rate_over_D's": 8.5}, "250 °C": {"prefactor_THz": 2900.0, "log10_of_the_rate_per_second": {"r²SCAN": -5.0, "HSE06": -5.5, "DD-PBE0": -5.9, "HISS": -7.2, "HSE06, relaxed": -5.5}, "range_in_decades": 2.3, "H's_rate_over_D's": 3.6}, "400 °C": {"prefactor_THz": 1200.0, "log10_of_the_rate_per_second": {"r²SCAN": -0.8, "HSE06": -1.2, "DD-PBE0": -1.5, "HISS": -2.6, "HSE06, relaxed": -1.2}, "range_in_decades": 1.8, "H's_rate_over_D's": 2.6}}, "notes": ["At the end, relaxing in HSE06 led to another structure, with a move of 0.6 Å, so that has no value.", "Its prefactor is unusually large, as the modes are much softer at the saddle. The harmonic rate may be too high, or another of its saddles may limit it."]}], "notes": ["The search ended while the defect was still finding lower forms, so few of this one's hops were tried."]}, {"charge": "−1", "start": {"hydrogen_is": "H on metal", "hydrogen": [{"nearest_O_Å": 2.662, "its_metals": "Zn at 1.71 Å (3 O), In at 1.80 Å (5 O)", "Bader_charge_e": -0.42}]}, "search": "41 relaxations at neighbouring places, 11 NEBs and 18 saddles", "ionising": "It can give electrons to the conduction band, as it becomes a hydroxyl. In r²SCAN the lowest such way found has its top 1.71 eV over the start. That is only an upper bound, and has no rate, since the band lies well over its true edge at this k-point.", "hops": "None with a converged saddle and its electrons trapped all the way was found within about 2.5 eV, which doesn't show that there is none."}], "note_on_the_runs": "A run of rough relaxations has up to four, with the time of all and the steps of the longest.", "run_times": ["rough r²SCAN relaxations of a search, in our DFT code, 17 runs (169 atoms): 115 to 504 s each on 8 vCPUs (AMD EPYC).", "rough r²SCAN bands, with their saddles and descents, in our DFT code, 51 runs (169 atoms): 163 to 2,376 s each on 8 vCPUs (AMD EPYC, Intel Xeon).", "rough r²SCAN relaxations of a search, in our DFT code, 4 runs (169 atoms): 403 to 500 s each on 4 vCPUs (AMD EPYC).", "r²SCAN saddle search and single point, in our DFT code, 4 runs (169 atoms): 212 to 292 s each on 8 vCPUs (AMD EPYC, Intel Xeon).", "single points in HSE06, DD-PBE0, HISS, with the search for lower states, in our DFT code, 5 runs (169 atoms): 40 to 59 s each on one H100.", "HSE06 saddle search and single point, in our DFT code, 3 runs (169 atoms): 30 to 36 s each on one H100.", "r²SCAN relaxation and single point, in our DFT code, 3 runs (169 atoms): 199 to 243 s each on 8 vCPUs (AMD EPYC, Intel Xeon).", "HSE06 relaxation and single point, in our DFT code, 2 runs (169 atoms): 29 to 33 s each on one H100.", "the whole cell's rough r²SCAN force constants, by finite differences, in our DFT code, 6 runs (169 atoms): 192 to 239 s each on one H100.", "single points in HSE06, DD-PBE0, HISS, with the search for lower states, in our DFT code (169 atoms): 46 s on one H200.", "HSE06 relaxation and single point, in our DFT code (169 atoms): 25 s on one H200.", "single points in r²SCAN, HSE06, DD-PBE0, HISS, with the search for lower states, in our DFT code, 3 runs (169 atoms): 44 to 47 s each on one H100."]}